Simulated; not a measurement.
{"formula": "ScZr3Ni8", "space_group": "R3m", "property": "optical response and colour of a metal", "method": {"name": "r²SCAN", "program": "dft", "known_error": "In our tests on 21 metals, its reflectance near 633 nm missed the measured one by 4 percentage points in the median, but by 19 to 28 in copper, TiN and AuAl₂, and in an earlier test by 38 in VN."}, "notes": ["The spectrum is that of independent particles, without local fields or spin–orbit coupling. The free electrons' damping isn't calculated, but taken as 0.1 eV. The transitions between bands are smeared by 0.1 eV, and their lifetimes, which would smooth peaks and dips, are left out.", "A reflectance is a flat surface's at normal incidence, and the colour is that of its mirror reflection in daylight. They and ε are means over polarisations. The film is free-standing and has that mean ε, and the sunlight is AM1.5G. The sphere is far smaller than the wavelength, and a value for a range is a mean over photon energy. The dip is the lowest clear local minimum from 390 to 750 nm, and its place is only rough.", "The lowest plasmon is taken as the first energy at which ε₁ rises through zero with an ε₂ under 2, or under 5 if that zero is sharp. The strongest peak of energy loss can lie far higher. Over 8 eV ε₁ often grazes zero, so the plasmon can be many eV wide, and another zero could have counted. Its energy hasn't been tested against measurement."], "values": {"unscreened_plasma_energy_of_free_electrons_eV": 2.96, "least_unscreened_plasma_energy_over_polarisations_eV": 2.77, "polarisation_of_plasmon_and_onset": "none, as they are those of the mean ε", "lowest_plasmon_eV": 15.3, "interband_onset_eV": null, "reflectance_percent": {"450 nm": 53, "550 nm": 62, "633 nm": 70, "650 nm": 70}, "permittivity_at_633_nm": {"ε1": -15, "ε2": 27}, "dip_in_reflectance": {"wavelength_nm": 450, "reflectance_percent": 53}, "interband_ε2": {"0.5 eV": 76, "0.75 eV": 62, "1 eV": 46, "1.25 eV": 53, "1.5 eV": 51, "2 eV": 25, "3 eV": 17, "5 eV": 7.5}, "plasmonic_quality_−ε1/ε2_at_633_nm": 0.55, "colour_CIELAB": {"L*": 83, "a*": 3, "b*": 9, "C*": 9}, "sunlight_absorbed_by_an_opaque_piece_percent": 35, "daylight_through_a_10_nm_film_percent": 21, "width_of_hyperbolic_range_eV": 0.0, "absorption_of_a_small_sphere_in_water_um2_per_um3": {"400 to 700 nm": 14, "700 to 1350 nm": 2.9}, "mean_interband_ε2_from_800_to_2500_nm": 56}, "structure": {"cell": {"a": 4.875, "c": 23.916}, "sites": [["Sc", "3a", 0, 0, 0], ["Zr", "3a", 0, 0, 0.1241], ["Zr", "3a", 0, 0, 0.5066], ["Zr", "3a", 0, 0, 0.6325], ["Ni", "3a", 0, 0, 0.3159], ["Ni", "3a", 0, 0, 0.8158], ["Ni", "9b", 0.1653, 0.8347, 0.3995], ["Ni", "9b", 0.1676, 0.8324, 0.8985]], "relaxed_in": "r²SCAN", "starting_structure": "a calculated one from the Alexandria database"}, "ground_state": {"method": "r²SCAN", "program": "dft", "energy_above_hull_meV_per_atom": 33, "magnetic_order": "none"}, "notes_on_the_results": {"notes": ["The free electrons' plasma energy is 2.96 eV (3.0 across c and 2.8 along c). The mean ε₁ first rises through zero at 0.49 eV, but with an ε₂ of 83 that is too damped to count as a plasmon. The lowest zero that is sharp, or has little loss, is the plasmon at 15.30 eV.", "The mean ε₂ of the transitions between bands is already over 1 at 0.3 eV, the lowest energy that is looked at, so no onset is given. A clear window, in which it stays under 1 just above the plasmon, is looked for only where the plasmon lies under 5 eV.", "The absorption of a small sphere of it in water has no strong, clear peak between 0.5 and 5 eV, but rises to 72 μm² per μm³ by 5 eV. The sphere's plasmon needs ε₁ near −3.5 and a small ε₂.", "From 0.48 eV to 0.73 eV, ε₁ is negative for one polarisation and positive for another. But to count as hyperbolic it has to be larger in size than ε₂ in both, and no such range is 0.05 eV wide. Within that stretch it comes nearest at 0.50 eV, where ε is 3.4 + 82i across c and −4.4 + 84i along c."]}, "run_times": {"this_property": ["r²SCAN single point with independent-particle optics (12 atoms, 392 k-points, 210 bands, k·p interpolation between the k-points): 9.2 min on 4 vCPUs (Intel Xeon)."]}}